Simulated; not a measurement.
{"formula": "MgInSb", "space_group": "Pnma", "property": "phonon spectrum", "method": {"name": "harmonic phonons by finite displacements in r²SCAN+rVV10", "program": "The DFT code for the forces and phonopy 4.13 for the interpolation, with our own scripts for the force constants and sums", "known_error": "In our tests of r²SCAN on insulators without moments, the highest optical frequency at Γ, without any longitudinal shift, was typically 1.3% from the measured one (91 crystals) and the entropy at 298 K 1.2% (62), with nine in ten within about 6 and 4%, but one soft polar mode was 30% too low."}, "notes": ["The force constants are from frozen waves at 8 distinct wavevectors, on a superlattice that is at least 9 Å across.", "The LO–TO splitting is from Born charges and ε∞ found by perturbation theory with r²SCAN.", "On a superlattice under 10 Å across the displacements may be off by 5% or more, since it has few of the long waves on which they rest.", "The sums over the modes are given whether or not the crystal survives to each temperature, and leave out anharmonicity and thermal expansion.", "An instability between the calculated wavevectors could be missed, as could a weak one to a uniform strain.", "The Debye temperature is that of a Debye spectrum with the same mean frequency, and can lie far from the usual one, which rests on the sound waves.", "The dispersion's lines are in the reciprocal axes of the conventional cell, and run from Γ up to the wave that doubles the primitive cell. A point with * is interpolated, which is least sure for the lowest branches, and can make a real mode imaginary. At ζ = 0 the longitudinal modes have their shift for that direction. On a superlattice under 10 Å across, a low mode with * can be off by half or more, as one was in our test of HfVGe.", "Wavevectors q are in the reciprocal axes of the conventional cell.", "The values leave out spin–orbit coupling."], "caution": "The crystal's structure or ground state is in some doubt; see the notes after the results.", "values": {"has_imaginary_modes": false, "highest_frequency_cm-1": 248, "optical_frequencies_at_gamma_cm-1": [23, 39, 51, 51, 51, 55, 58, 58, 59, 65, 72, 77, 83, 85, 89, 94, 100, 104, 107, 109, 129, 180, 182, 195, 195, 201, 203, 210, 216, 221, 225, 243, 247], "frequencies_at_zone_boundary_cm-1": {"q = (1/2, 0, 0)": [25, 25, 30, 30, 44, 44, 49, 49, 52, 52, 60, 60, 63, 63, 88, 88, 92, 92, 95, 95, 106, 106, 116, 116, 181, 181, 195, 195, 209, 209, 212, 212, 231, 231, 242, 242], "q = (0, 1/2, 1/2)": [30, 30, 32, 32, 46, 46, 50, 50, 50, 50, 66, 66, 85, 85, 91, 91, 92, 92, 96, 96, 109, 109, 117, 117, 182, 182, 185, 185, 209, 209, 211, 211, 237, 237, 240, 240], "q = (1/2, 0, 1/2)": [31, 31, 33, 33, 33, 33, 52, 52, 54, 54, 66, 66, 70, 70, 87, 87, 92, 92, 94, 94, 104, 104, 114, 114, 180, 180, 197, 197, 210, 210, 215, 215, 226, 226, 248, 248], "q = (0, 0, 1/2)": [32, 32, 32, 32, 38, 38, 51, 51, 57, 57, 63, 63, 68, 68, 87, 87, 92, 92, 94, 94, 106, 106, 118, 118, 179, 179, 197, 197, 209, 209, 210, 210, 230, 230, 245, 245], "q = (0, 1/2, 0)": [32, 32, 35, 35, 45, 45, 49, 49, 62, 62, 69, 69, 82, 82, 87, 87, 95, 95, 95, 95, 100, 100, 119, 119, 183, 183, 184, 184, 206, 206, 208, 208, 237, 237, 242, 242], "q = (1/2, 1/2, 0)": [34, 34, 34, 34, 45, 45, 45, 45, 66, 66, 66, 66, 87, 87, 87, 87, 96, 96, 96, 96, 107, 107, 107, 107, 183, 183, 183, 183, 207, 207, 207, 207, 240, 240, 240, 240], "q = (1/2, 1/2, 1/2)": [35, 35, 35, 35, 46, 46, 46, 46, 58, 58, 58, 58, 85, 85, 85, 85, 94, 94, 94, 94, 115, 115, 115, 115, 184, 184, 184, 184, 207, 207, 207, 207, 242, 242, 242, 242]}, "dispersion_cm-1": {"(ζ, 0, 0)": {"ζ = 0": [0, 0, 0, 23, 39, 51, 51, 51, 55, 58, 58, 59, 65, 72, 77, 83, 85, 89, 94, 100, 107, 109, 117, 129, 180, 182, 195, 195, 203, 204, 210, 216, 225, 232, 243, 247], "ζ = 1/4*": [16, 17, 25, 27, 38, 49, 49, 50, 52, 56, 59, 59, 64, 67, 79, 86, 90, 91, 93, 98, 105, 109, 116, 123, 180, 182, 195, 195, 206, 207, 210, 215, 228, 232, 242, 245], "ζ = 1/2": [25, 25, 30, 30, 44, 44, 49, 49, 52, 52, 60, 60, 63, 63, 88, 88, 92, 92, 95, 95, 106, 106, 116, 116, 181, 181, 195, 195, 209, 209, 212, 212, 231, 231, 242, 242]}, "(0, ζ, 0)": {"ζ = 0": [0, 0, 0, 23, 39, 51, 51, 55, 58, 58, 59, 65, 72, 73, 77, 83, 85, 89, 94, 100, 104, 107, 109, 129, 180, 182, 195, 201, 203, 210, 214, 216, 221, 225, 243, 247], "ζ = 1/4*": [27, 28, 28, 33, 47, 48, 51, 54, 54, 66, 67, 69, 74, 79, 80, 85, 90, 91, 97, 101, 102, 102, 104, 127, 177, 180, 194, 195, 202, 203, 212, 213, 229, 235, 241, 245], "ζ = 1/2": [32, 32, 35, 35, 45, 45, 49, 49, 62, 62, 69, 69, 82, 82, 87, 87, 95, 95, 95, 95, 100, 100, 119, 119, 183, 183, 184, 184, 206, 206, 208, 208, 237, 237, 242, 242]}, "(0, 0, ζ)": {"ζ = 0": [0, 0, 0, 23, 39, 51, 51, 51, 56, 58, 58, 59, 69, 72, 77, 83, 85, 89, 94, 104, 107, 109, 116, 129, 180, 182, 195, 195, 201, 208, 210, 216, 221, 240, 243, 247], "ζ = 1/4*": [20, 22, 28, 29, 38, 42, 50, 52, 53, 56, 59, 60, 67, 77, 82, 83, 90, 92, 94, 100, 101, 111, 118, 122, 180, 181, 196, 196, 205, 209, 209, 214, 223, 237, 244, 246], "ζ = 1/2": [32, 32, 32, 32, 38, 38, 51, 51, 57, 57, 63, 63, 68, 68, 87, 87, 92, 92, 94, 94, 106, 106, 118, 118, 179, 179, 197, 197, 209, 209, 210, 210, 230, 230, 245, 245]}}, "density_of_states": {"bin_width_cm-1": 20, "percent_of_modes": [1, 11, 16, 10, 19, 10, 1, 0, 4, 7, 12, 6, 6]}, "mean_frequency_cm-1": 118, "mean_frequency_by_element_cm-1": {"Mg": 192, "In": 67, "Sb": 94}, "debye_temperature_of_the_mean_frequency_K": 226, "widest_gap_cm-1": 48, "branch_groups": [{"branches": 24, "range_cm-1": [0, 129], "kinetic_energy_percent": {"In": 50, "Sb": 44}}, {"branches": 12, "range_cm-1": [177, 248], "kinetic_energy_percent": {"Mg": 87, "Sb": 13}}], "zero_point_energy_meV_per_atom": 21.9, "vibrational_free_energy_meV_per_atom": {"50 K": 20, "100 K": 12, "200 K": -17, "298 K": -58, "600 K": -228, "1000 K": -513}, "vibrational_entropy_J_per_K_mol_atoms": {"50 K": 9.4, "100 K": 20.4, "200 K": 35.3, "298 K": 44.7, "600 K": 61.8, "1000 K": 74.5}, "isochoric_heat_capacity_J_per_K_mol_atoms": {"50 K": 12.5, "100 K": 19.2, "200 K": 23.1, "298 K": 24.1, "600 K": 24.7, "1000 K": 24.9}, "isochoric_specific_heat_at_298_K_J_per_g_K": 0.277, "mean_on_site_force_constant_N_per_m": {"Mg": 57, "In": 36, "Sb": 82}, "rms_displacement_along_one_axis_at_298_K_Å": {"Mg": 0.143, "In": 0.173, "Sb": 0.127}, "rms_displacement_along_one_axis_at_0_K_Å": {"Mg": 0.067, "In": 0.053, "Sb": 0.044}, "rms_displacement_by_axis_at_298_K_Å": {"Mg": {"a": 0.141, "b": 0.135, "c": 0.152}, "In": {"a": 0.162, "b": 0.188, "c": 0.167}, "Sb": {"a": 0.132, "b": 0.127, "c": 0.123}}}, "structure": {"cell": {"a": 9.258, "b": 4.748, "c": 7.586}, "sites": [["Mg", "4c", 0.1295, 0.25, 0.0726], ["In", "4c", 0.0554, 0.25, 0.6145], ["Sb", "4c", 0.3204, 0.25, 0.3654]], "relaxed_in": "r²SCAN+rVV10", "starting_structure": "a calculated one from the Alexandria database"}, "ground_state": {"method": "r²SCAN+rVV10", "program": "dft", "energy_above_hull_meV_per_atom": 65, "magnetic_order": "none"}, "notes_on_the_results": {"notes": ["The optical frequencies at Γ are without the shift of the longitudinal modes, which takes none above the highest.", "The zone's boundary is listed only where a wave doubles the cell. The softest mode there has 79% of its kinetic energy on In and 17% on Sb, and moves the atoms mostly along b. In moves furthest.", "The remaining notes are on the crystal's structure and ground state.", "In r²SCAN+rVV10, a gap as narrow as this crystal's is often half the real one, or less."]}, "run_times": {"this_property": ["r²SCAN+rVV10 single point, 51 runs: from 11 s (12 atoms, 192 k-points) to 68 s (24 atoms, 96 k-points) on 16 vCPUs (AMD EPYC), summing to 39 min.", "r²SCAN DFPT permittivity and Born charges with their ground state (12 atoms, 120 k-points, further k-points of its own for the field's response): 2.0 min on 16 vCPUs (AMD EPYC).", "phonopy, phonon spectrum and thermal properties from given force constants (12 atoms): 2 s on 4 vCPUs (AMD EPYC).", "phonopy, phonon density of states from given force constants (12 atoms): 1 s on 4 vCPUs (AMD EPYC).", "phonopy, phonon dispersion from given force constants (12 atoms): 2 s on 4 vCPUs (AMD EPYC).", "Together these used 11 vCPU-hours."]}}